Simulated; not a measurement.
{"formula": "SiC", "space_group": "P3m1", "property": "Bader charges", "method": {"name": "r²SCAN, with Bader's analysis of the density", "program": "our DFT code", "known_error": "In our tests on over 100 crystals, our DFT code's and VASP's mean charges of an element differed by 0.01 e in the median, and by about 0.3 e at most, in perchlorates, where our DFT code's match a calculation with all the electrons."}, "notes": ["A Bader charge is not an oxidation state: in a salt it's usually smaller, and in an alloy it also counts how the atoms share the space.", "Our own script averages the atoms' charges, and gives any maximum of the density on a bond between two like atoms of a non-metal or metalloid to those atoms.", "The remaining notes are on the crystal's structure and ground state.", "The gap in r²SCAN is typically 20 to 30% too narrow, by our tests."], "caution": "The crystal's structure or ground state is in some doubt; see the notes after the results.", "values": {"mean_charges_e": {"Si": 2.88, "C": -2.88}, "mean_basin_volumes_Å3": {"Si": 4.3, "C": 16.4}}, "structure": {"cell": {"a": 3.078, "c": 12.593}, "sites": [["Si", "1a", 0, 0, 0], ["Si", "1a", 0, 0, 0.4005], ["Si", "1b", "1/3", "2/3", 0.2001], ["Si", "1b", "1/3", "2/3", 0.6005], ["Si", "1c", "2/3", "1/3", 0.8003], ["C", "1a", 0, 0, 0.15], ["C", "1a", 0, 0, 0.5509], ["C", "1b", "1/3", "2/3", 0.3505], ["C", "1b", "1/3", "2/3", 0.7505], ["C", "1c", "2/3", "1/3", 0.9503]], "relaxed_in": "r²SCAN", "starting_structure": "a calculated one from the Materials Project"}, "ground_state": {"method": "r²SCAN", "program": "our DFT code", "energy_above_hull_meV_per_atom": 0, "magnetic_order": "none"}, "notes_on_the_results": {"notes": ["The remaining notes are on the crystal's structure and ground state.", "Another structure of this formula is level with the crystal within the error of its estimate. The estimate rests on a stored DFT result in VASP's r²SCAN, shifted by a fit to the scale of our DFT code's r²SCAN. Only the shift depends on a structure that a learned potential relaxed."]}, "run_times": {"this_property": ["Our DFT code, r²SCAN single point with Bader charges (10 atoms, 432 k-points): 11 s on 4 vCPUs (AMD EPYC)."]}}